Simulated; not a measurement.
{"formula": "Er2(SO4)3", "space_group": "Pbcn", "property": "band gap", "method": {"name": "HSE06, without phonons or spin–orbit coupling", "program": "our DFT code"}, "notes": ["Real 4f levels can lie within the gap, and absorb light below it.", "The remaining notes are on the crystal's structure and ground state.", "Er is calculated as trivalent, with its 4f electrons held in the core, so their moment and levels are left out. Its PAW file is pslibrary's, regenerated with an added f projector that was set by agreement with VASP."], "structure": {"cell": {"a": 12.711, "b": 9.167, "c": 9.251}, "sites": [["Er", "8d", 0.1178, 0.2506, 0.0372], ["S", "4c", 0, 0.5332, 0.25], ["S", "8d", 0.146, 0.1056, 0.3873], ["O", "8d", 0.0406, 0.1627, 0.4208], ["O", "8d", 0.0575, 0.3738, 0.8524], ["O", "8d", 0.076, 0.4411, 0.172], ["O", "8d", 0.1473, 0.0538, 0.9059], ["O", "8d", 0.1736, 0.1407, 0.2366], ["O", "8d", 0.2228, 0.1724, 0.4863]], "relaxed_in": "r²SCAN", "starting_structure": "a calculated one from the Materials Project"}, "values": {"band_gap_eV": 7.82, "gap_type": "direct", "valence_top_at": "Γ", "conduction_bottom_at": "Γ", "least_direct_gap_eV": 7.82}, "ground_state": {"method": "r²SCAN", "program": "our DFT code", "energy_above_hull_meV_per_atom": 0, "band_gap_eV": 6.67, "magnetic_order_without_4f_moments": "none"}, "notes_on_the_results": {"on_the_method": {"known_error": "In our tests on 19 crystals other than halides to which it gave over 6 eV, HSE06 missed the measured gap, mostly an edge of absorption, by 0.65 eV on average, and was usually too narrow."}}, "run_times": {"this_property": ["Our DFT code, HSE06 single point with band energies (68 atoms, 4 k-points, bands at 4 k-points): 6.9 min on 32 vCPUs (AMD EPYC)."]}}